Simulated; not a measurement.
{"formula": "Zn2TeSe", "space_group": "I-42d", "property": "vacancy", "of": {"defect": "Zn vacancy", "charge": 0}, "method": {"name": "r²SCAN+rVV10 supercell, relaxed in a fixed cell", "program": "dft", "known_error": "In 25 pure metals the vacancy's energy was 0.3 eV from the measured one on average and up to 1.1 eV off, and five vacancies other than O's in compounds with a gap were 0.2 to 1.1 eV too low; no alloy or metallic compound was checked, and of magnetic compounds only two oxides, whose O vacancies were 0.3 and 0.9 eV too high."}, "notes": ["It is in a supercell of 64 atoms that repeats every 11.7 Å.", "In the compound the chemical potential of Zn is at most its element's, and wherever it is lower, the vacancy costs less by as much.", "A hybrid might put the form with bonded anions lowest, since a functional without exact exchange favours holes that are spread out. HSE with 34.5% exact exchange and spin–orbit coupling puts the Te–Te pair of CdTe's Cd vacancy 0.52 eV under the tetrahedral form (Kavanagh et al., arXiv:2103.00984).", "This functional tends to spread holes that may really be localised, with a distortion and a deep level, and no starting structure was made to localise a single one.", "Only the neutral defect was calculated, though in a crystal with a gap a charged one may cost less.", "The values leave out spin–orbit coupling.", "The remaining notes are on the crystal's structure and ground state.", "The gap in r²SCAN+rVV10 is typically 20 to 30% too narrow, by our tests.", "With spin–orbit coupling a gap in r²SCAN+rVV10 is usually too narrow, so it needn't be nearer the real one than the gap without."], "caution": "Some of these results are doubtful; see the notes after them.", "values": {"formation_energy_with_its_atom_put_in_its_element_eV": 2.92, "the_same_with_no_atom_moved_eV": 3.2, "element_as": "hcp Zn (space group P6_3/mmc)", "change_of_net_moment_muB": null}, "structure": {"cell": {"a": 5.861, "c": 11.712}, "sites": [["Zn", "8d", 0.274, 0.25, 0.125], ["Te", "4a", 0, 0, 0], ["Se", "4b", 0, 0, 0.5]], "relaxed_in": "r²SCAN+rVV10", "starting_structure": "a calculated one from the Alexandria database"}, "ground_state": {"method": "r²SCAN+rVV10", "program": "dft", "energy_above_hull_meV_per_atom": 14, "magnetic_order": "none"}, "notes_on_the_results": {"notes": ["Relaxing moves the nearest atoms: 2 Se by 0.12 Å inwards; 2 Te by 0.21 Å inwards.", "It has a moment of 1.02 μB. This cell's electrons don't divide between the spins in whole numbers, as a lone defect's would, so its moment is unsure. The crystal's gap in r²SCAN+rVV10 is 1.77 eV, and the vacancy leaves 2.0 holes in the valence band or near it. Electrons or holes crowd the band of so small a cell, and an estimate of that, 0.05 eV, has been taken off the energy.", "A learned potential (PET-OMat) gave DFT its first guess, and found no other low minimum by pushing the atoms around this vacancy. Four further starting structures for DFT had a new bond between two of the vacancy's anions. Those gave no clearly lower form. Also relaxed: the same site from a starting structure with bonded anions, 0.56 eV higher (its largest move is Se's 0.91 Å and its shortest new contact is Se–Te at 2.66 Å); the same site from a starting structure with bonded anions, 0.60 eV higher (its largest move is Te's 0.78 Å and its shortest new contact is Se–Te at 2.65 Å); the same site from a starting structure with bonded anions, 1.29 eV higher (its largest move is Se's 0.85 Å and its shortest new contact is Se–Se at 2.46 Å).", "The remaining notes are on the crystal's structure and ground state.", "An estimate puts this formula's other structure higher. It rests on a stored DFT result in the DFT code's r²SCAN, shifted by a fit to the scale of the DFT code's r²SCAN+rVV10. Only the shift depends on a structure that a learned potential relaxed."]}, "run_times": {"this_property": ["The learned potential PET-OMat, relaxations of a supercell with a vacancy (63 atoms, 1 defect position): 36 s on 16 vCPUs (AMD EPYC).", "r²SCAN+rVV10 relaxation in a fixed cell, 7 runs (9 k-points): from 56 s (63 atoms, 5 steps) to 2.6 min (63 atoms, spin-polarised, 5 steps) on 16 vCPUs (AMD EPYC), summing to 11 min.", "r²SCAN+rVV10 single point, 12 runs (63 atoms, spin-polarised): from 63 s to 2.0 min (both of those: 9 k-points) on 16 vCPUs (AMD EPYC), summing to 19 min.", "r²SCAN+rVV10 single point, 2 runs (8 atoms): 11 s (72 k-points) and 14 s (128 k-points) on 4 vCPUs (AMD EPYC).", "Together these used 7.9 vCPU-hours.", "Its runs, timed or not, include those on the perfect crystal, but not any shared ones behind its element's energy."]}}